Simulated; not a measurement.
{"formula": "CsNa8B21O36", "space_group": "I-4", "property": "point defect", "of": {"defect": "N on O's site", "site": ["O", "8g", 0.0708, 0.1952, 0.5305]}, "method": {"name": "r²SCAN supercell at one k-point, searched from several starting structures in PBEsol, corrected for its size, and set against HSE06's band edges", "program": "VASP 6.6.1, with our DFT code for the band edges and the permittivity, and pydefect 0.10.1 for the correction", "known_error": "Twenty-four acceptors' levels were 0.26 eV from measured ones on average, and mostly too deep; formation energies were 0.5 eV off for Schottky and Frenkel pairs, nearly all in halides, and a like calculation of neutral oxygen vacancies was 0.8 eV off."}, "notes": ["The remaining notes are on the crystal's structure and ground state.", "The gap in r²SCAN is typically 20 to 30% too narrow, by our tests."], "caution": "Some of these results are doubtful; see the notes after them.", "values": {"host_band_gap_eV": 6.55, "stable_charges": [1, 0, -1], "transition_levels": [{"charges": "+1/0", "above_valence_band_eV": 0.38, "below_conduction_band_eV": 6.18}, {"charges": "0/-1", "above_valence_band_eV": 2.72, "below_conduction_band_eV": 3.84}], "formation_energy_with_fermi_level_at_valence_band_top_eV": {"+2": 2.66, "+1": 2.27, "0": 2.65, "-1": 5.36}, "formation_energy_with_fermi_level_in_mid_gap_eV": 2.09, "growth_for_these_energies": {"favours_the_defect": "most", "chemical_potentials_from_elements_at_0_K_eV": {"N": -1.03, "O": -3.29}, "in_equilibrium_with": ["N₂ gas at 1000 K and 1 bar", "solid Na₂B₄O₇ from the Materials Project", "solid Cs₂Na₂B₁₀O₁₇ from the Materials Project", "solid BN from the Materials Project"]}, "unpaired_electrons": {"+1": 0, "0": 1, "-1": 0}, "capture_of_a_carrier": {"charge_before": 0, "captures": "electron", "zero_phonon_line_eV": 3.84, "relaxation_energy_eV": 1.83, "mean_phonon_energy_meV": 103, "huang_rhys_factor": null, "classical_barrier_to_nonradiative_capture_eV": 0.55, "emission_peak_if_radiative_eV": 2.01, "emission_width_at_300_K_eV": 1.04}}, "structure": {"cell": {"a": 15.045, "c": 6.599}, "sites": [["Cs", "2a", 0, 0, 0], ["Na", "8g", 0.1025, 0.3925, 0.9528], ["Na", "8g", 0.1734, 0.2119, 0.262], ["B", "2c", 0, 0.5, 0.25], ["B", "8g", 0.0177, 0.7851, 0.4811], ["B", "8g", 0.0463, 0.7374, 0.8413], ["B", "8g", 0.0878, 0.6135, 0.0722], ["B", "8g", 0.1044, 0.2131, 0.7226], ["B", "8g", 0.1182, 0.7688, 0.1728], ["O", "8g", 0.0258, 0.4225, 0.3735], ["O", "8g", 0.0414, 0.8021, 0.2892], ["O", "8g", 0.0501, 0.2436, 0.8709], ["O", "8g", 0.0559, 0.6407, 0.8878], ["O", "8g", 0.0708, 0.1952, 0.5305], ["O", "8g", 0.0722, 0.7503, 0.626], ["O", "8g", 0.1034, 0.7909, 0.9629], ["O", "8g", 0.1286, 0.6708, 0.2031], ["O", "8g", 0.193, 0.2024, 0.7541]], "relaxed_in": "r²SCAN", "starting_structure": "a calculated one from the Open Quantum Materials Database"}, "ground_state": {"method": "r²SCAN", "program": "our DFT code", "energy_above_hull_meV_per_atom": 0, "magnetic_order": "none"}, "notes_on_the_results": {"notes": ["Charges from +3 to −1 were calculated, in a supercell of 132 atoms whose images lie 11.1 Å apart. There, at one mean-value k-point, away from Γ, VASP relaxed 16 defect structures with PBEsol, and then, with r²SCAN, the best at each charge that the defect held. A relaxation stops, often at its first step in the second functional, once it is predicted to gain under 4 meV more in the first or 8 meV in the second, and that gain is counted. One that runs out of steps may have up to 50 meV left. The size correction (after Kumagai and Oba) uses a static permittivity of 7.7 to 8.4 by axis. Of three sites it is on the one that is lowest at a charge of −1, by 0.64 and 1.24 eV in PBEsol. Its other charges were started only there, and on another site its levels may differ. Of the nine sites that O has, only three were calculated.", "Aligned by the mean electrostatic potential, HSE06's valence-band top lies 0.90 eV below r²SCAN's, and its conduction-band bottom 0.18 eV above r²SCAN's, whose gap is 5.48 eV with the supercell's settings. Unless it is said below, a deep level stays put while those edges move, so its depth changes by that edge's shift.", "At a charge of −1, it has 2 B at 1.40 Å, where O had 2 B at 1.40 Å, and lies 0.3 Å off the site. At a charge of 0, with one unpaired electron and 76% of the atoms' spin on one N, it has 2 B at 1.45 Å, where O had 2 B at 1.40 Å, and lies 0.8 Å off the site. At a charge of +1, it has 2 B at 1.41 to 1.52 Å and 1 O at 1.69 Å, where O had 2 B at 1.40 Å, and lies 0.7 Å off the site, and one O atom has moved 1.2 Å towards the defect's site.", "At a charge of 0 the defect can capture an electron from the conduction-band bottom, which frees 3.84 eV. The atoms then move, by 8.5 amu^½ Å in mass-weighted distance, and give 1.83 eV to phonons, so the emission peaks at 2.01 eV. Of that relaxation, 0.51 eV is the correction for the cell's size, mostly for the ions' polarisation beyond it. The motion and its forces are only those within the cell. By the forces that set off that motion, the phonons' mean energy is 103 meV, and so the Huang–Rhys factor is 18. That makes the band 1.02 eV wide at half its height in the cold, and 1.04 eV at 300 K. The two states' parabolas cross 0.55 eV up, which is the classical barrier to capture without light. Any error in HSE06's gap passes into these energies. Stiff modes rule the phonons' mean energy, and far softer ones the atoms' motion, so that Huang–Rhys factor can't be trusted. In our tests in GaN, this method's emission peaks were 0.15 to 0.9 eV too low.", "N₂ and O₂ are taken as no richer than at 1000 K and 1 bar, and all else is at 0 K. With the Fermi level less than 1.19 eV below the conduction-band bottom its energy is below zero, so it would form until it had pushed the Fermi level back.", "At a charge of +2, where it isn't stable, the last carriers may be the band's own, which only so small a cell holds near the defect. The level (+1/0) lies inside r²SCAN's own valence band, and would leave the gap if it moved with that edge to HSE06's. By this method, the last hole at a charge of +1 is bound hardly more deeply, if at all, than one that traps itself in the perfect crystal, which gains 1.43 eV with its self-interaction avoided. So it may belong or pass to the host, and that charge may not be stable. Only the nearest neighbours are listed, so longer bonds may be left out. HSE06 often makes so wide a gap too narrow, by a few tenths of an eV or, in the widest, by over 2 eV, so levels may lie further from one edge or both than is given, and one just inside the true gap may be missed. The edges' error also passes into the formation energies of charged states, and of those with a shallow or localised carrier."]}, "run_times": {"this_property": ["Our DFT code, r²SCAN single point (66 atoms, 24 k-points): 8 s on 16 vCPUs (AMD EPYC).", "Our DFT code, HSE06 single point (66 atoms, 3×3×3 k-mesh): 4.5 min on 32 vCPUs (Intel Xeon).", "Our DFT code, r²SCAN single point with band energies (66 atoms, 24 k-points, bands at 4 k-points): 14 s on 16 vCPUs (AMD EPYC).", "Our DFT code, r²SCAN DFPT Γ-point phonons, permittivity and Born charges with their ground state (66 atoms, 24 k-points): 1.9 h on 16 vCPUs (AMD EPYC).", "pydefect, finite-size charge corrections, 18 runs: 2 to 4 s each on 4 vCPUs, summing to 49 s.", "Its runs, timed or not, include those on the perfect crystal, and any on an element, but not those behind its hull of competing phases."]}}